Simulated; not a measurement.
{"formula": "Cu3MoO3F3", "space_group": "R3", "property": "band gap", "method": {"name": "HSE06, without phonons or spin–orbit coupling, but for the values that name the coupling", "program": "our DFT code", "known_error": "In our tests on nine compounds of Cu with an early transition metal, HSE06 was usually too wide, by 0.3 eV on average, and in two such oxides of Ag it was within 0.25."}, "notes": ["HSE06's band edges were sought on its k-mesh, at points where the ground state's bands lie at or near their edges, and where its own levels pointed to a narrower gap. So a place that symmetry doesn't fix is usually taken from those bands, and is only rough.", "Coordinates of k are in the reciprocal axes of the conventional cell.", "The remaining notes are on the crystal's structure and ground state.", "r²SCAN binds monovalent Cu in oxides too weakly against divalent Cu and the metal, by about 0.1 eV for each Cu atom in our test against measurement. So it makes Cu₂O unstable against CuO and Cu, though the real one is stable."], "caution": "The crystal's structure or ground state is in some doubt; see the notes after the results.", "values": {"band_gap_eV": 1.89, "gap_type": "indirect, but nearly direct", "valence_top_at": "near k = (0, 0, 0.7)", "conduction_bottom_at": "zone-boundary point k = (0, 0, 1.5)", "least_direct_gap_eV": 1.91, "least_direct_gap_at": "zone-boundary point k = (0, 0, 1.5)", "band_gap_with_spin_orbit_eV": 1.8}, "structure": {"cell": {"a": 5.451, "c": 13.937}, "sites": [["Cu", "3a", 0, 0, 0], ["Cu", "3a", 0, 0, 0.1985], ["Cu", "3a", 0, 0, 0.5399], ["Mo", "3a", 0, 0, 0.7918], ["O", "9b", 0.0012, 0.2963, 0.8528], ["F", "9b", 0.0564, 0.6672, 0.358]], "relaxed_in": "r²SCAN", "starting_structure": "a calculated one from the Open Quantum Materials Database"}, "ground_state": {"method": "r²SCAN", "program": "our DFT code", "energy_above_hull_meV_per_atom": 93, "band_gap_eV": 0.81, "magnetic_order": "none"}, "repeats": [{"of": "relaxation and ground state", "report": ["VASP relaxed Cu₃MoO₃F₃ again in r²SCAN, from our DFT code's structure but with its own starting spins, with VASP's own PAW files and energies of the elements. Our DFT code's values are in brackets.", "It has space group R3, with a = 5.451 Å (5.451 Å), c = 13.930 Å (13.937 Å), and no atom shifted by more than 0.006 Å within the cell.", "Formation energy: −1.587 eV per atom (−1.576).", "Volume: 11.95 Å³ per atom (11.95).", "Gap in HSE06: 1.87 eV (1.89).", "Gap in r²SCAN: 0.80 eV (0.81).", "For the gap, VASP ran HSE06 on a coarse k-mesh. Its gap is corrected by the change in our DFT code's from that mesh to the ground state's, which is under 0.01 eV."], "run_times": {"this_calculation": ["The learned potential PET-OMat, finite-difference Hessian to precondition DFT's relaxation (10 atoms): 11 s on 4 vCPUs (AMD EPYC).", "Our DFT code, HSE06 single point with band energies (10 atoms, 3×3×3 k-mesh, bands at 2 k-points): 11 s on 16 vCPUs (AMD EPYC)."]}}, {"of": "a study of the band edges with spin–orbit coupling", "report": ["VASP calculated the crystal again in r²SCAN with spin–orbit coupling, self-consistently and with no atom moved. VASP's levels were taken at the k-points of our DFT code's edges. The bands without the coupling are our DFT code's, and so is the finding of which levels have opposed spins.", "Band gap with the coupling: 0.71 eV, indirect, from a point near k = (0, 0, 0.75) to the zone-boundary point k = (0, 0, 1.5). At the conduction edge's k-point the direct gap is only 46 meV wider. Here k is in the reciprocal axes of the conventional cell.", "Without the coupling, neither edge is a threefold level that lies clear of the other bands, so no split-off energy is given.", "Spins at the valence edge: the band's two branches lie 87 meV apart. The edge is a valley away from the k-points at which time reversal makes them meet, so it has no linear coefficient.", "Spins at the conduction edge: the band's two branches lie within 1 meV of each other. Near the zone-boundary point k = (0, 0, 1.5) they have no splitting that is linear in k, or one with a coefficient under 0.05 eV Å. The fit gives about 0.037, which is too small for this tool to resolve."]}], "notes_on_the_results": {"notes": ["The gap with spin–orbit coupling is HSE06's, less the 0.09 eV that the coupling takes from the gap in r²SCAN on this structure.", "The remaining notes are on the crystal's structure and ground state.", "The crystal's relaxation moved far from the starting structure."]}, "run_times": {"this_property": ["Our DFT code, HSE06 single point with band energies (10 atoms, 5×5×5 k-mesh, bands at 5 k-points): 34 s on 16 vCPUs (AMD EPYC).", "Our DFT code, r²SCAN+SOC single point with band energies (10 atoms, 5×5×5 k-mesh, with a search for the band edges over many further k-points): 16 s on 16 vCPUs (AMD EPYC).", "Together these used 13 vCPU-minutes.", "Of these, the runs added for a study of the band edges with spin–orbit coupling (methods run: r²SCAN+SOC) used 4.3 vCPU-minutes.", "A calculation may also rest on runs that weren't added for it."]}}